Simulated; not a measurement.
{"formula": "HgCd2SeS2", "space_group": "Cmc2_1", "property": "point defect", "of": {"defect": "S vacancy"}, "method": {"name": "r²SCAN+rVV10 supercell at one k-point, searched from several starting structures in PBEsol, corrected for its size, and set against HSE06's band edges", "program": "VASP 6.6.1, with our DFT code for the band edges and the permittivity, and pydefect 0.10.1 for the correction", "known_error": "Seven anion vacancies' levels were 0.6 eV from measured ones on average; formation energies were 0.5 eV off for Schottky and Frenkel pairs, nearly all in halides, and a like calculation of neutral oxygen vacancies was 0.8 eV off."}, "notes": ["Charges from +2 to 0 were calculated, in a supercell of 48 atoms whose images lie 10.0 Å apart. There, at one mean-value k-point, away from Γ, VASP relaxed eight defect structures with PBEsol, and then, with r²SCAN+rVV10, the best at each charge that the defect held. A relaxation stops, often at its first step in the second functional, once it is predicted to gain under 4 meV more in the first or 8 meV in the second, and that gain is counted. One that runs out of steps may have up to 50 meV left. The size correction (after Kumagai and Oba) uses a static permittivity of 11.2 to 13.3 by axis.", "Only the nearest neighbours are listed, so longer bonds may be left out.", "The remaining notes are on the crystal's structure and ground state.", "Without spin–orbit coupling, a narrow gap in r²SCAN+rVV10 of a compound of Sb, Te, Hg or Tl can be too wide as well as too narrow."], "caution": "Some of these results are doubtful; see the notes after them.", "structure": {"cell": {"a": 12.623, "b": 7.278, "c": 6.87}, "sites": [["Hg", "4a", 0, 0.1774, 0], ["Cd", "8b", 0.1722, 0.3383, 0.4831], ["Se", "4a", 0, 0.1718, 0.6115], ["S", "8b", 0.1696, 0.3363, 0.114]], "relaxed_in": "r²SCAN+rVV10", "starting_structure": "a calculated one from the Alexandria database"}, "values": {"host_band_gap_eV": 1.39, "stable_charges": [2, 0], "further_charges_may_be_stable": true, "transition_levels": [{"charges": "+2/0", "above_valence_band_eV": 0.63, "below_conduction_band_eV": 0.76}], "formation_energy_with_fermi_level_at_valence_band_top_eV": {"+2": 0.18, "0": 1.45}, "formation_energy_with_fermi_level_in_mid_gap_eV": 1.45, "growth_for_these_energies": {"favours_the_defect": "most", "chemical_potentials_from_elements_at_0_K_eV": {"S": -0.63}, "in_equilibrium_with": ["the phases into which the crystal would decompose, in its place", "elemental Hg", "solid CdS from the Materials Project", "solid HgSe from the Materials Project", "solid CdSe from the Materials Project"]}, "opposite_growth": {"chemical_potentials_from_elements_at_0_K_eV": {"S": 0.0}, "in_equilibrium_with": ["the phases into which the crystal would decompose, in its place", "elemental S"], "adds_to_formation_energy_eV": 0.63}}, "ground_state": {"method": "r²SCAN+rVV10", "program": "our DFT code", "energy_above_hull_meV_per_atom": 29, "magnetic_order": "none"}, "notes_on_the_results": {"notes": ["Aligned by the mean electrostatic potential, HSE06's valence-band top lies 0.32 eV below r²SCAN+rVV10's, and its conduction-band bottom 0.27 eV above r²SCAN+rVV10's, whose gap is 0.80 eV with the supercell's settings. These values leave out spin–orbit coupling, which narrows the ground state's gap by 0.03 eV. Unless it is said below, a deep level stays put while those edges move, so its depth changes by that edge's shift.", "The level (+2/0) takes more than one electron at once (negative U), and there the charge +1 lies at most 0.63 eV higher (as 0 with a free hole).", "At a charge of +2, its 3 nearest Cd (at first 2.53 Å away) move about 0.6 Å outwards, and its nearest Hg (at first 2.56 Å away) moves about 0.65 Å outwards. At a charge of 0, one Hg atom nearby moves 1.2 Å towards the site, and then has 2 Cd at 2.91 to 2.99 Å, 2 Se at 2.96 to 3.02 Å and 1 S at 3.06 Å.", "These energies put the crystal 29 meV per atom above its competing phases of other formulas, which is within the functional's error, so it is taken as level with them, which narrows the chemical potentials' range or fixes them.", "No run was made at a negative charge, since the search stops where PBEsol shows no level of the defect's own for more electrons, so such a state isn't ruled out."]}, "run_times": {"this_property": ["Our DFT code, r²SCAN single point, 2 runs (12 atoms): 14 s (36 k-points) and 27 s (120 k-points) on 4 vCPUs (AMD EPYC).", "Our DFT code, r²SCAN single point with band energies (12 atoms, 72 k-points, bands at 84 k-points): 18 s on 16 vCPUs (AMD EPYC).", "Our DFT code, r²SCAN single point with band energies (12 atoms, 72 k-points, bands at 4 k-points): 24 s on 4 vCPUs (AMD EPYC).", "Our DFT code, HSE06 single point (12 atoms, 60 k-points): 1.8 min on 16 vCPUs (AMD EPYC).", "Our DFT code, r²SCAN single point with band energies (12 atoms, 64 k-points, bands at 4 k-points): 17 s on 4 vCPUs (AMD EPYC).", "Our DFT code, r²SCAN DFPT Γ-point phonons, permittivity and Born charges with their ground state (12 atoms, 72 k-points, further k-points of its own for the field's response): 1.8 min on 16 vCPUs (AMD EPYC).", "pydefect, finite-size charge corrections, 6 runs: 2 to 3 s each on 4 vCPUs, summing to 13 s.", "Its runs, timed or not, include those on the perfect crystal, and any on an element, but not those behind its hull of competing phases."]}}